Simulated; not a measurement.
{"formula": "Ca3Mn3N5", "space_group": "P-1", "property": "Bader charges", "method": {"name": "r²SCAN, with Bader's analysis of the density", "program": "our DFT code", "known_error": "In our tests on over 100 crystals, our DFT code's and VASP's mean charges of an element differed by 0.01 e in the median, and by about 0.3 e at most, in perchlorates, where our DFT code's match a calculation with all the electrons."}, "notes": ["Sites are numbered by element in the order of the structure's list, and are given only where an element's atoms differ by 0.05 e or more.", "A Bader charge is not an oxidation state: in a salt it's usually smaller, and in an alloy it also counts how the atoms share the space.", "Our own script averages the atoms' charges, and gives any maximum of the density on a bond between two like atoms of a non-metal or metalloid to those atoms.", "The remaining notes are on the crystal's structure and ground state.", "r²SCAN can choose the wrong magnetic order, or give one to a crystal that really has none."], "caution": "The crystal's structure or ground state is in some doubt; see the notes after the results.", "values": {"mean_charges_e": {"Ca": 1.45, "Mn": 1.25, "N": -1.62}, "charges_of_unlike_sites_e": {"Mn1": 1.24, "Mn2": 1.15, "Mn3": 1.35, "N1": -1.66, "N2": -1.61, "N3": -1.56, "N4": -1.73, "N5": -1.56}, "mean_basin_volumes_Å3": {"Ca": 12.7, "Mn": 10.1, "N": 15.7}}, "structure": {"cell": {"a": 5.728, "b": 6.802, "c": 8.322, "alpha": 106.87, "beta": 106.35, "gamma": 93.78}, "sites": [["Ca", "2i", 0.1457, 0.1793, 0.2002], ["Ca", "2i", 0.1651, 0.3735, 0.8798], ["Ca", "2i", 0.3047, 0.9062, 0.5935], ["Mn", "2i", 0.2042, 0.4521, 0.5691], ["Mn", "2i", 0.3839, 0.6374, 0.2783], ["Mn", "2i", 0.4022, 0.8206, 0.9699], ["N", "2i", 0.1085, 0.553, 0.373], ["N", "2i", 0.2085, 0.7251, 0.0734], ["N", "2i", 0.279, 0.0278, 0.8917], ["N", "2i", 0.3371, 0.2019, 0.5029], ["N", "2i", 0.4488, 0.6075, 0.7992]], "relaxed_in": "r²SCAN", "starting_structure": "a calculated one from the Materials Project"}, "ground_state": {"method": "r²SCAN", "program": "our DFT code", "energy_above_hull_meV_per_atom": 47, "magnetic_order": "antiferromagnetic"}, "notes_on_the_results": {"notes": ["The remaining notes are on the crystal's structure and ground state.", "Calculated moments can open a gap as narrow as this crystal's in one that is really a metal, as r²SCAN's do in TaSe₂, though a real gap may also be wider."]}, "run_times": {"this_property": ["Our DFT code, r²SCAN single point with Bader charges (44 atoms, 96 k-points, spin-polarised): 2.3 min on 16 vCPUs (AMD EPYC)."]}}